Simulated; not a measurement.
{"formula": "SrLaAgZn", "space_group": "F-43m", "property": "optical response and colour of a metal", "method": {"name": "r²SCAN", "program": "dft", "known_error": "In our tests on 21 metals, its reflectance near 633 nm missed the measured one by 4 percentage points in the median, but by 19 to 28 in copper, TiN and AuAl₂, and in an earlier test by 38 in VN."}, "notes": ["The spectrum is that of independent particles, without local fields or spin–orbit coupling. The free electrons' damping isn't calculated, but taken as 0.1 eV. The transitions between bands are smeared by 0.1 eV, and their lifetimes, which would smooth peaks and dips, are left out.", "A reflectance is a flat surface's at normal incidence, and the colour is that of its mirror reflection in daylight. They and ε are means over polarisations. The film is free-standing and has that mean ε, and the sunlight is AM1.5G. The sphere is far smaller than the wavelength, and a value for a range is a mean over photon energy. The dip is the lowest clear local minimum from 390 to 750 nm, and its place is only rough.", "r²SCAN puts the filled d bands of Ag too high, so any transitions from them begin too low, in a true metal by some tenths of an eV. r²SCAN misplaces the f levels of La, so the transitions from or to them are unreliable.", "The lowest plasmon is taken as the first energy at which ε₁ rises through zero with an ε₂ under 2, or under 5 if that zero is sharp. The strongest peak of energy loss can lie far higher."], "values": {"unscreened_plasma_energy_of_free_electrons_eV": 4.15, "lowest_plasmon_eV": 3.47, "interband_onset_eV": null, "width_of_clear_window_above_plasmon_eV": 0.0, "reflectance_percent": {"450 nm": 37, "550 nm": 66, "633 nm": 52, "650 nm": 52}, "permittivity_at_633_nm": {"ε1": -2.5, "ε2": 14}, "dip_in_reflectance": {"wavelength_nm": 430, "reflectance_percent": 33}, "interband_ε2": {"0.5 eV": 39, "0.75 eV": 40, "1 eV": 24, "1.25 eV": 15, "1.5 eV": 12, "2 eV": 15, "3 eV": 6.5, "5 eV": 6.2}, "plasmonic_quality_−ε1/ε2_at_633_nm": 0.17, "colour_CIELAB": {"L*": 82, "a*": -15, "b*": 20, "C*": 25}, "sunlight_absorbed_by_an_opaque_piece_percent": 40, "daylight_through_a_10_nm_film_percent": 36, "absorption_of_a_small_sphere_in_water_um2_per_um3": {"400 to 700 nm": 32, "700 to 1350 nm": 8.4}, "mean_interband_ε2_from_800_to_2500_nm": 25}, "structure": {"cell": {"a": 7.648}, "sites": [["Sr", "4a", 0, 0, 0], ["La", "4b", 0.5, 0.5, 0.5], ["Ag", "4c", 0.25, 0.25, 0.25], ["Zn", "4d", 0.75, 0.75, 0.75]], "relaxed_in": "r²SCAN", "starting_structure": "a calculated one from the Alexandria database"}, "ground_state": {"method": "r²SCAN", "program": "dft", "energy_above_hull_meV_per_atom": 72, "magnetic_order": "none"}, "notes_on_the_results": {"notes": ["The mean ε₁ first rises through zero at 2.90 eV, but with an ε₂ of 5.8 that is too damped to count as a plasmon. The lowest zero that is sharp, or has little loss, is the plasmon at 3.47 eV.", "Up to 8 eV, the mean ε₂ of the transitions between bands has local peaks of 7.2 at 3.1 eV, 9.9 at 3.9 eV and 3.3 at 6.6 eV. It is already over 1 at 0.3 eV, the lowest energy that is looked at, so no onset is given. It is over 1 at the plasmon, so no clear window, in which it would stay under 1, opens there.", "Between 0.5 and 5 eV, a small sphere of it in water absorbs with its most prominent peak at 3.36 eV, where its cross-section for each volume is 64 μm² per μm³ and ε is −1.5 + 4.7i. The sphere's plasmon needs ε₁ near −3.5 and a small ε₂."]}, "run_times": {"this_property": ["r²SCAN single point with independent-particle optics (4 atoms, 8×8×8 k-mesh, 76 bands, k·p interpolation between the k-points): 51 s on 4 vCPUs (Intel Xeon)."]}}